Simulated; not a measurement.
{"fragment": "CHCHCHC", "formula": "C4H3", "face": "Mo(110)", "about": "Part of a network of reactions for the thermal atomic layer deposition of Mo on itself. The slab was cut from the crystal at rev-vdW-DF2's lattice (a = 3.149 Å), and is 6.7 Å thick, with its lowest 50% of atoms held. In rev-vdW-DF2's tests of this slab with Cl, CO and an adatom, a finer k-mesh than the energies' moved an energy of adsorption by up to 0.03 eV (1.5%), a wider cell (where the site was the same) by 0.02 eV (0.8%), and more held layers by 0.02 eV (0.9%), where the percentages are of those energies' mean size. ", "method": "Plane-wave PAW DFT. rev-vdW-DF2 made the structures and vibrations, from starts that learned potentials proposed, and r²SCAN+rVV10, optB88-vdW and RPBE are single points on those structures. optB88-vdW is close kin to rev-vdW-DF2, so their agreement shows little, and RPBE has no dispersion, so it binds large fragments too weakly. A star marks what is adsorbed. Each fragment is alone in its cell on a clean face, where a film that grows is crowded and rough. Energies are electronic, with no zero-point energy unless they say so. The slab is Mo64, with its lowest 32 atoms held, in a cell of 1.12 nm² by 22.5 Å, with a dipole correction. Its k-mesh is 2×2 shifted for structures and 3×3 for energies, which are extrapolated from a Gaussian smearing of 0.2 eV. Each energy had a search for lower electronic states. rev-vdW-DF2's also tested for a magnet, and the other methods have spin only where it found one. Free molecules and solids were relaxed in rev-vdW-DF2 too, in cells and meshes of their own, and each method has one cutoff for them and the slab. Atoms count as bonded within 1.22 times the sum of their covalent radii plus 0.1 Å, and hollows of different stacking aren't told apart. Wavenumbers are with the slab held still, so by the reduced mass the stretch of a bond to one of its atoms is too low, by up to about half where that atom is much the lighter.", "search": "The learned potential PET-MAD relaxed 56 starts, which were made by docking it at random sites. It then tried 32 changes to the lowest. Another learned potential relaxed 96 more starts. DFT relaxed 3 of the proposed structures.", "known_errors": ["Against 9 binding energies of H, O and small molecules on Ru, Rh and Ir, derived from measurements, the mean absolute error was 0.33 eV (29% of the mean size) in rev-vdW-DF2, 0.49 (43%) in r²SCAN+rVV10, 0.33 (29%) in optB88-vdW and 0.29 (25%) in RPBE. In rev-vdW-DF2, all of them were too strong. RPBE's error is mostly that of NH₃ and two alkanes, which it binds too weakly or not at all. In rev-vdW-DF2, 7 differences between them of over 0.2 eV (0.61 on average) were 25% off, and 100% had the right sign. So rev-vdW-DF2 missed our pass mark (0.2 eV and 25%, with differences under 50% off and 85% right in sign). Trends between faces are barely tested. No measured case had a halogen, a precursor or a large ligand, or was on Mo or a compound.", "A random 75 early fragments were searched again, about three times as hard and from another seed. In rev-vdW-DF2 that found a state over 0.1 eV lower (3% of a mean formation energy) in 6 of them, by at most 0.8 eV. The larger ones among them had had about 50 to 65 starts on PET-MAD, where later ones have 112."], "first_starts_that_became_something_else_on_PET-MAD": {"C2H2* + CHC*": 11}, "formation_energy_eV": {"reaction": "4 CH4(g) → CHCHCHC* + 6.5 H2(g)", "rev-vdW-DF2": 2.58, "r²SCAN+rVV10": 2.95, "optB88-vdW": 2.68, "RPBE": 4.0, "range": "1.42 eV, 47% of their mean size (0.37 eV without RPBE)", "signs": "agree"}, "in_rev-vdW-DF2": {"bonded": "C to 3 Mo (×2); C to 1 Mo (×2); H to 1 Mo", "bonds_to_the_slab_Å": {"C1–Mo(s)": [2.06, 2.15, 2.17], "C2–Mo(s)": [2.48], "C4–Mo(s)": [2.32], "C6–Mo(s)": [2.2, 2.23, 2.31], "H7–Mo(s)": [2.09]}, "own_bonds_Å": {"C1–C2": 1.43, "C2–H3": 1.1, "C2–C4": 1.44, "C4–H5": 1.09, "C4–C6": 1.43, "C6–H7": 1.14}, "bader_charge_e": -1.67, "bader_charges_e": {"C1": -0.83, "C2": -0.14, "H3": 0.05, "C4": -0.14, "H5": 0.05, "C6": -0.65, "H7": -0.01}, "work_function_eV": {"clean": 4.84, "with_it": 4.52}, "d_band_centre_of_the_bonded_atoms_when_clean_eV": -0.21, "largest_move_of_a_slab_atom_Å": 0.21, "wavenumbers_cm-1": "181 233 266 327 369 399 456 513 622 711 758 822 990 1107 1146 1211 1327 1349 2547 2997 3037", "poses_and_their_eV_above_it_on_the_structures_mesh": [["C to 3 Mo (×2); C to 1 Mo; C to 2 Mo", -0.01], ["C to 3 Mo (×2); C to 1 Mo (×2); H to 1 Mo", 0.0], ["C to 4 Mo; C to 1 Mo (×2); C to 3 Mo; H to 1 Mo", 0.22]], "structure_Å": "C1 0.00 0.00 1.34; C2 -0.64 0.98 2.16; H3 -0.08 1.64 2.84; C4 -2.07 0.90 2.34; H5 -2.55 1.47 3.15; C6 -2.76 -0.08 1.57; H7 -3.75 -0.40 2.05; Mo(s) -1.42 -1.03 0.07; Mo(s) 1.35 -0.96 0.11; Mo(s) 0.40 1.64 0.01; Mo(s) -2.37 1.72 0.18; Mo(s) -4.14 -0.89 0.06"}, "run_times": ["a search for a fragment's poses with the learned potential PET-MAD (71 atoms): 246 s on 16 vCPUs (AMD EPYC).", "relaxations with a learned potential, and not DFT (71 atoms): 17 s on one shared H100.", "rev-vdW-DF2 relaxation of a slab, 4 runs (64 to 71 atoms): 29 to 74 s each on 16 vCPUs (AMD EPYC).", "rev-vdW-DF2 single point on a slab, with a search for lower electronic states, 4 runs (64 to 71 atoms): 19 to 242 s each on 16 vCPUs (AMD EPYC).", "r²SCAN+rVV10 single point on a slab, with a search for lower electronic states, 2 runs (64 to 71 atoms): 107 to 123 s each on 16 vCPUs (AMD EPYC).", "optB88-vdW single point on a slab, with a search for lower electronic states, 2 runs (64 to 71 atoms): 37 to 58 s each on 16 vCPUs (AMD EPYC).", "RPBE single point on a slab, with a search for lower electronic states, 2 runs (64 to 71 atoms): 32 to 37 s each on 16 vCPUs (AMD EPYC).", "rev-vdW-DF2 force constants of an adsorbate by finite differences in the DFT code, 2 runs (71 atoms): 218 to 311 s each on 16 vCPUs (AMD EPYC)."]}